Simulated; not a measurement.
{"series": "A dangling bond takes a halogen from a molecule (the etchant: F₂; the atom's end groups: none; the atom's bonds to the solid: 3)", "what_changes": "the surface and its site", "about": "These values are gathered from the members' own records, and the series may have further members that aren't given here. A pair of members is compared in the methods that have both. The methods disagree on it if two put it in opposite orders, each by more than any stated margin, and it's otherwise too close to tell if one is within that margin. Signs are counted likewise. A percentage is null where the mean size is within the margin. Agreement between methods doesn't show that they're right.", "quantities": [{"quantity": "the reaction energy, in eV", "methods_and_checks": [{"for": ["Si(100)-(2×1), with one Cl on each dimer atom; site 1; (*Si)₂(*SiCl)Si", "Si(100)-(2×1), with one F on each dimer atom; site 1; (*Si)₂(*SiF)Si"], "about": "Plane-wave PAW DFT on slabs in the DFT code, with no zero-point terms. A learned potential proposed the structures, r²SCAN+rVV10 converged them, and any other method is a single point on those. For five abstractions of H from silanes and germane by H or Br atoms in the gas, whose measured activation energies are 0.03 to 0.22 eV, r²SCAN+rVV10 and HSE06-D3(BJ) gave no barrier, and CCSD(T) on r²SCAN+rVV10's paths was 67% too low, so all missed our mark. RPBE has no dispersion term, so can put a state that dispersion binds, as it does a large adsorbed molecule, far too high. The methods' agreement is therefore also counted without it. A value “on a cluster” is a hybrid's on the slab, corrected to the named method on a cluster that is cut from it, and so isn't independent of that hybrid's."}, {"for": ["Si(111), with one F on each top Si atom; site 1; (*Si)₃Si"], "about": "Plane-wave PAW DFT on slabs in the DFT code, with no zero-point terms. A learned potential proposed the structures, r²SCAN+rVV10 converged them, and any other method is a single point on those. For five abstractions of H from silanes and germane by H or Br atoms in the gas, whose measured activation energies are 0.03 to 0.22 eV, r²SCAN+rVV10 and HSE06-D3(BJ) gave no barrier, and CCSD(T) on r²SCAN+rVV10's paths was 67% too low, so all missed our mark. RPBE has no dispersion term, so can put a state that dispersion binds, as it does a large adsorbed molecule, far too high. The methods' agreement is therefore also counted without it."}], "members": [{"member": "Si(100)-(2×1), with one Cl on each dimer atom; site 1; (*Si)₂(*SiCl)Si", "note": "Its own record lists a doubt.", "r²SCAN+rVV10": -4.09, "CCSD(T) on a cluster": -4.22, "HSE06-D3(BJ)": -4.09, "rev-vdW-DF2": -3.6, "RPBE": -3.56, "ωB97M-V on a cluster": -4.27}, {"member": "Si(100)-(2×1), with one F on each dimer atom; site 1; (*Si)₂(*SiF)Si", "note": "Its own record lists a doubt.", "r²SCAN+rVV10": -4.04, "CCSD(T) on a cluster": -4.19, "HSE06-D3(BJ)": -4.05, "rev-vdW-DF2": -3.56, "RPBE": -3.53, "ωB97M-V on a cluster": -4.23}, {"member": "Si(111), with one F on each top Si atom; site 1; (*Si)₃Si", "note": "Its own record lists a doubt. One of its states has partly filled levels, and so no true spin state.", "r²SCAN+rVV10": -4.05, "HSE06-D3(BJ)": -4.05, "rev-vdW-DF2": -3.58, "RPBE": -3.53}], "agreement": {"margin": 0.03, "all methods but CCSD(T) on a cluster and RPBE and ωB97M-V on a cluster": {"on_each_member's_sign": {"agree": 3, "disagree": 0}, "on_each_pair's_order": {"agree": 1, "disagree": 0, "too_close_to_tell": 2}}, "all methods": {"on_each_member's_sign": {"agree": 3, "disagree": 0}, "on_each_pair's_order": {"agree": 0, "disagree": 0, "too_close_to_tell": 3}}, "HSE06-D3(BJ) against r²SCAN+rVV10": {"on_each_member's_sign": {"agree": 3, "disagree": 0}, "on_each_pair's_order": {"agree": 2, "disagree": 0, "too_close_to_tell": 1}, "mean_difference": -0.00333, "mean_absolute_difference_as_percent_of_the_mean_size": 0.1, "mean_absolute_difference_in_changes_between_members_as_percent_of_their_mean_size": 20.0}, "rev-vdW-DF2 against r²SCAN+rVV10": {"on_each_member's_sign": {"agree": 3, "disagree": 0}, "on_each_pair's_order": {"agree": 1, "disagree": 0, "too_close_to_tell": 2}, "mean_difference": 0.48, "mean_absolute_difference_as_percent_of_the_mean_size": 11.8, "mean_absolute_difference_in_changes_between_members_as_percent_of_their_mean_size": 40.0}, "RPBE against r²SCAN+rVV10": {"on_each_member's_sign": {"agree": 3, "disagree": 0}, "on_each_pair's_order": {"agree": 0, "disagree": 0, "too_close_to_tell": 3}, "mean_difference": 0.52, "mean_absolute_difference_as_percent_of_the_mean_size": 12.8, "mean_absolute_difference_in_changes_between_members_as_percent_of_their_mean_size": 40.0}, "CCSD(T) on a cluster against r²SCAN+rVV10": {"on_each_member's_sign": {"agree": 2, "disagree": 0}, "on_each_pair's_order": {"agree": 0, "disagree": 0, "too_close_to_tell": 1}, "mean_difference": -0.14, "mean_absolute_difference_as_percent_of_the_mean_size": 3.4, "mean_absolute_difference_in_changes_between_members_as_percent_of_their_mean_size": 40.0}, "ωB97M-V on a cluster against r²SCAN+rVV10": {"on_each_member's_sign": {"agree": 2, "disagree": 0}, "on_each_pair's_order": {"agree": 1, "disagree": 0}, "mean_difference": -0.185, "mean_absolute_difference_as_percent_of_the_mean_size": 4.6, "mean_absolute_difference_in_changes_between_members_as_percent_of_their_mean_size": 20.0}}}]}